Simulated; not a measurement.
{"formula": "AlH2P3O10", "space_group": "P2_1/c", "property": "relaxed structure and formation energy", "method": {"name": "r²SCAN", "program": "dft", "known_error": "On oxides and halides in our tests, it missed measured formation enthalpies by 0.07 eV per atom and volumes by 1% on average. Its competing phases and elements may have used any of our builds. Put on one zero, their energies agreed within 0.13 meV per atom in nine of ten, but about one magnetic run in fifty ended in another state."}, "notes": ["The hull is built from a list of measured and predicted phases of these elements, in the same method. Most of those were relaxed by a learned potential and then loosely by DFT, which in a few left the potential's cell as it was.", "A label such as H1 counts that element's sites, in the structure's order.", "The formation energy is relative to fcc Al, H₂ molecules, black P (measured enthalpies usually start from red P or else from white P, which lies higher) and O₂ molecules.", "Our list of phases has no other structure of this formula, so none was compared.", "The gap in r²SCAN is typically 20 to 30% too narrow, by our tests."], "values": {"formation_energy_eV_per_atom": -2.289, "energy_above_hull_meV_per_atom": 0, "cohesive_energy_eV_per_atom": 5.22, "band_gap_eV": 6.75, "gap_is_direct": true, "least_direct_gap_eV": 6.75, "density_g_per_cm3": 2.65, "volume_Å3_per_atom": 11.02, "magnetic_order": "none", "dimensions_of_bonding": 3, "is_polar": false, "nearest_neighbours_Å": {"H–O": 0.98, "P–O": 1.49, "Al–O": 1.84}, "neighbours": {"Al": "6 O at 1.84 to 1.94 Å [AlO₆ octahedron, angles 87 to 95°]", "H1": "1 O at 0.98 Å, facing 1 O at 1.73 Å (O–H···O 163°)", "H2": "1 O at 0.98 Å, facing 1 O at 1.95 Å (O–H···O 169°)", "P1, P2 and P3": "4 O at 1.49 to 1.62 Å", "O1, O2, O3, O7, O9 and O10": "1 P at 1.49 to 1.50 Å and 1 Al at 1.84 to 1.94 Å (P–O–Al 130 to 142°)", "O4 and O8": "1 H at 0.98 Å and 1 P at 1.55 Å", "O5 and O6": "2 P at 1.58 to 1.62 Å (131° apart)"}, "lowest_mixture_of_other_formulas": [{"formula": "AlP3O9", "space_group": "P2_1/c", "share_of_atoms": 0.542, "formation_energy_eV_per_atom": -2.554, "structure_is_from": "the Materials Project"}, {"formula": "Al(H2PO4)3", "space_group": "R3c", "share_of_atoms": 0.458, "formation_energy_eV_per_atom": -1.966, "structure_is_by_analogy": true}], "energy_above_that_mixture_meV_per_atom": -4}, "measured": ["Measured at an unlisted temperature: a = 7.248 Å, b = 8.530 Å, c = 12.382 Å and β = 112.96° (Zhurnal Neorganicheskoi Khimii 36, 1165, 1991; COD 1534850). The relaxed volume is 0.1% larger. In the measured cell, the relaxed fractional coordinates put every atom but H within 0.09 Å of its measured place, and every H within 0.36 Å. A measured place of H is often rough, above all where it was found with X-rays, which hardly see H and put it too near the atom that it is bonded to.", "Measured: volume 11.01 Å³/atom (diffraction)."], "structure": {"cell": {"a": 7.256, "b": 8.545, "c": 12.379, "beta": 113.17}, "sites": [["Al", "4e", 0.245, 0.0654, 0.2058], ["H", "4e", 0.2333, 0.1341, 0.4459], ["H", "4e", 0.2595, 0.6805, 0.8908], ["P", "4e", 0.1428, 0.1152, 0.7938], ["P", "4e", 0.2083, 0.6157, 0.4783], ["P", "4e", 0.3567, 0.1105, 0.6384], ["O", "4e", 0.0131, 0.1422, 0.0829], ["O", "4e", 0.0767, 0.5787, 0.7474], ["O", "4e", 0.1983, 0.2145, 0.3108], ["O", "4e", 0.2101, 0.0804, 0.5098], ["O", "4e", 0.2265, 0.0379, 0.7066], ["O", "4e", 0.2635, 0.0327, 0.9153], ["O", "4e", 0.2899, 0.5796, 0.6063], ["O", "4e", 0.3299, 0.7447, 0.9603], ["O", "4e", 0.394, 0.2197, 0.1703], ["O", "4e", 0.459, 0.5121, 0.8315]], "relaxed_in": "r²SCAN", "before_relaxation": {"source": "a measured one from the Crystallography Open Database", "space_group": "P2_1/c", "cell": {"a": 7.248, "b": 8.53, "c": 12.382, "beta": 112.96}, "sites": [["Al", "4e", 0.2419, 0.0705, 0.2047], ["H", "4e", 0.25, 0.12, 0.45], ["H", "4e", 0.298, 0.67, 0.918], ["P", "4e", 0.1437, 0.1083, 0.7932], ["P", "4e", 0.2107, 0.6185, 0.4798], ["P", "4e", 0.3585, 0.1052, 0.6383], ["O", "4e", 0.011, 0.1485, 0.081], ["O", "4e", 0.074, 0.5703, 0.7466], ["O", "4e", 0.1982, 0.2211, 0.3099], ["O", "4e", 0.2175, 0.0739, 0.5085], ["O", "4e", 0.227, 0.032, 0.7053], ["O", "4e", 0.2666, 0.0257, 0.9142], ["O", "4e", 0.2863, 0.5758, 0.6066], ["O", "4e", 0.3371, 0.744, 0.9654], ["O", "4e", 0.3922, 0.2241, 0.168], ["O", "4e", 0.4573, 0.5075, 0.8309]]}}, "notes_on_the_results": {"notes": ["DFT reaches this structure both by itself and after a learned potential has taken the relaxation's first steps. No distortion of lower symmetry was looked for, except any that an order of spins or orbitals brings, so the crystal may be unstable against one.", "Through its 6 O, Al shares corners with 6 P. Through its 4 O, P1 shares corners with 2 Al and 2 P (P–O–P 131°). Through their 4 O, P2 and P3 each share corners with 2 Al and 1 P (P–O–P 131°).", "The relaxed crystal is itself among the listed phases, one from the Materials Project, and the Materials Project or the COD lists a sample in its space group.", "No moments survive from a start with parallel spins.", "The band gap is direct, at Γ."]}, "run_times": {"relaxation_and_ground_state": ["The learned potential PET-MAD, first guess at the structure, which DFT may not use (64 atoms): 19 s on 4 vCPUs (Intel Xeon).", "r²SCAN single point, 3 runs (64 atoms): from 13 s (18 k-points, spin-polarised) to 21 s (60 k-points) on 16 vCPUs (AMD EPYC), summing to 54 s.", "r²SCAN relaxation, 2 runs (64 atoms, 8 steps): 16 s (18 k-points) and 16 s (12 k-points) on 16 vCPUs (AMD EPYC).", "r²SCAN single point with band energies, 2 runs (64 atoms, 18 k-points): 20 s (bands at 21 k-points) and 25 s (bands at 48 k-points) on 16 vCPUs (AMD EPYC).", "Together these used 36 vCPU-minutes."]}}